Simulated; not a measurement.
{"formula": "Cd12Ge17B8O58", "space_group": "P-4", "property": "relaxed structure and ground state", "method": {"name": "LDA", "program": "dft", "in_general": "The crystal is relaxed with density functional theory in a plane-wave PAW code, using LDA, the local density approximation, with spin. DFT starts from a learned potential's guess (PET-MAD or PET-OMat) where that lies near the starting structure, and from the starting structure too where the guess goes far. A few collinear magnetic orders are tried wherever a moment survives, and the relaxation keeps the starting symmetry unless such an order lowers it. All this is at 0 K, for perfectly ordered crystals, without zero-point energy, spin–orbit coupling, a Hubbard U or long-range dispersion forces.", "caveats": ["Its PAW files were made for PBE, and in tests two programs' LDA formation energies typically differed by 0.01 eV per atom, and by 0.02 in oxides."]}, "values": {"volume_Å3_per_atom": 10.73, "density_g_per_cm3": 5.86, "formation_energy_eV_per_atom": -1.997, "band_gap_eV": 2.13, "least_direct_gap_eV": 2.35, "magnetic_order": "none"}, "structure": {"cell": {"a": 14.78, "c": 4.667}, "sites": [["Cd", "4h", 0.0105, 0.3239, 0.4877], ["Cd", "4h", 0.1067, 0.853, 0.4888], ["Cd", "4h", 0.2463, 0.6396, 0.4977], ["Ge", "1a", 0, 0, 0], ["Ge", "4h", 0.1039, 0.5142, 1.0021], ["Ge", "4h", 0.1918, 0.285, 0.0013], ["Ge", "4h", 0.2164, 0.4239, 0.4986], ["Ge", "4h", 0.355, 0.463, 0.9912], ["B", "4h", 0.0282, 0.1846, 0.9594], ["B", "4h", 0.1186, 0.7084, 0.9733], ["O", "2g", 0, 0.5, 0.1866], ["O", "4h", 0.0245, 0.0951, 0.7967], ["O", "4h", 0.0357, 0.1785, 0.2575], ["O", "4h", 0.0516, 0.7688, 0.8489], ["O", "4h", 0.0997, 0.6191, 0.8297], ["O", "4h", 0.1066, 0.2293, 0.8111], ["O", "4h", 0.112, 0.4321, 0.7325], ["O", "4h", 0.1216, 0.7073, 0.2756], ["O", "4h", 0.1408, 0.3512, 0.2674], ["O", "4h", 0.1875, 0.5221, 0.2675], ["O", "4h", 0.206, 0.737, 0.8351], ["O", "4h", 0.2589, 0.3305, 0.7282], ["O", "4h", 0.2806, 0.5058, 0.7273], ["O", "4h", 0.312, 0.3926, 0.26], ["O", "4h", 0.3994, 0.5582, 0.1698]], "relaxed_in": "LDA", "starting_structure": "a measured one from the Crystallography Open Database", "before_relaxation": {"space_group": "P-4", "cell": {"a": 14.928, "c": 4.697}, "sites": [["Cd", "4h", 0.0108, 0.3253, 0.4838], ["Cd", "4h", 0.1064, 0.8537, 0.4898], ["Cd", "4h", 0.2461, 0.6383, 0.4972], ["Ge", "1a", 0, 0, 0], ["Ge", "4h", 0.1045, 0.5136, 0.9999], ["Ge", "4h", 0.192, 0.2827, 0.0009], ["Ge", "4h", 0.2168, 0.4223, 0.4981], ["Ge", "4h", 0.3553, 0.4624, 0.9927], ["B", "4h", 0.0276, 0.1849, 0.9626], ["B", "4h", 0.118, 0.7074, 0.9736], ["O", "2g", 0, 0.5, 0.1767], ["O", "4h", 0.0213, 0.0948, 0.7983], ["O", "4h", 0.0342, 0.1784, 0.2575], ["O", "4h", 0.0495, 0.7655, 0.8474], ["O", "4h", 0.1024, 0.6172, 0.8295], ["O", "4h", 0.1074, 0.2267, 0.8151], ["O", "4h", 0.1132, 0.4326, 0.7297], ["O", "4h", 0.1213, 0.706, 0.2741], ["O", "4h", 0.1432, 0.3491, 0.2665], ["O", "4h", 0.1862, 0.5193, 0.2697], ["O", "4h", 0.2052, 0.7373, 0.8346], ["O", "4h", 0.257, 0.3288, 0.7271], ["O", "4h", 0.2814, 0.5031, 0.7265], ["O", "4h", 0.3128, 0.394, 0.2634], ["O", "4h", 0.3988, 0.5584, 0.1622]]}}, "measured": ["The calculation began from the structure of COD 4326212 (Xu et al., Inorganic Chemistry, 2011, doi:10.1021/ic2008254)."], "notes_on_the_results": {"notes": ["Relaxed Cd₁₂Ge₁₇B₈O₅₈: space group P-4, 95 atoms in the primitive cell, 10.73 Å³ per atom, 5.86 g/cm³", "Neighbours: Cd1 has 8 O (7 at 2.22 to 2.50 and 1 at 2.96 Å) [1 more O at 3.41 Å]. Cd2 has 8 O at 2.24 to 2.78 Å. Cd3 has 8 O at 2.22 to 2.98 Å [1 more O at 3.46 Å]. Ge1, Ge2 and Ge3 have 4 O at 1.73 to 1.77 Å [GeO₄ tetrahedron, angles 103 to 123°]. Ge4 has 6 O (3 at 1.86, 1 at 1.87 and 2 at 1.89 Å) [GeO₆ octahedron, angles 83 to 97°]. Ge5 has 4 O (1 at 1.75, 2 at 1.76 and 1 at 1.77 Å) [GeO₄ tetrahedron, angles 105 to 119°]. B1 and B2 have 4 O at 1.40 to 1.53 Å. O1 has 2 Ge at 1.77 Å (122° apart) and 2 Cd at 2.96 Å. O2 and O11 have 1 B at 1.50 to 1.53 Å, 1 Ge at 1.73 to 1.75 Å (B–O–Ge 116 to 124°) and 2 Cd (1 at 2.22 to 2.25 and 1 at 2.53 to 2.78 Å). O3 and O8 have 1 B at 1.40 to 1.41 Å and 3 Cd at 2.24 to 2.43 Å. O4 has 2 B at 1.45 and 1.46 Å (134° apart) and 2 Cd at 2.24 and 2.36 Å. O5 and O6 have 1 B at 1.50 to 1.51 Å, 1 Ge at 1.75 Å (B–O–Ge 122 to 124°) and 2 Cd at 2.37 to 2.68 Å. O7, O9, O10, O12 and O13 have 2 Ge at 1.75 to 1.89 Å (118 to 121° apart) and 1 Cd at 2.22 to 2.47 Å. O14 has 2 Ge at 1.75 and 1.86 Å (124° apart) and 1 Cd at 2.54 Å. O15 has 2 Ge at 1.76 Å (125° apart) and 1 Cd at 2.98 Å. The shortest Cd–B distance is 2.96 Å, Ge–Ge 3.10 Å, Cd–Cd 3.14 Å and Cd–Ge 3.22 Å.", "Formation energy: −1.997 eV per atom, from hcp Cd (space group P6_3/mmc), Ge (space group Fd-3m), α-rhombohedral B (space group R-3m) and O₂ molecules.", "Magnetism: no moments survive from a start with parallel spins.", "Band gap (LDA): 2.13 eV, indirect, from R to Γ. The least direct gap is 2.35 eV, at Γ."]}, "run_times": {"this_calculation": ["The learned potential PET-MAD, first guess at the structure, which DFT may not use (95 atoms): 30 s on 4 vCPUs (Intel Xeon).", "LDA single point, 2 runs (95 atoms): 43 s (40 k-points) and 55 s (12 k-points, spin-polarised) on 16 vCPUs.", "LDA relaxation (95 atoms, 12 k-points, 6 steps): 41 s on 16 vCPUs (AMD EPYC).", "LDA single point with band energies, 3 runs (95 atoms, 12 k-points): from 1.7 min (bands at 42 k-points) to 3.4 min (bands at 54 k-points) on 16 vCPUs, summing to 7.6 min.", "Together these used 2.7 vCPU-hours."]}}